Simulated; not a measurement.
{"formula": "Lu5In3", "space_group": "P6_3/mcm", "property": "cell", "units": {"volume": "Å³ per atom", "a": "Å", "c": "Å"}, "notes": ["A calculated cell leaves out zero-point and thermal expansion, unless its method names them.", "The starting structure is a calculated one from the Materials Project, with 16 atoms in the primitive cell.", "A method without structure_from relaxed the crystal itself. Its time sums all of its runs on this crystal, with any search of magnetic orders. A method with structure_from starts from that ground state, whose runs its time leaves out, and so does one with relaxed_again_from, which then relaxes the crystal by its own method. Runs on elements and free atoms, which many crystals share, are mostly left out too. Machines differ, so like runs' times can differ severalfold. K-points are counted before symmetry."], "calculated": {"learned potentials": [{"method": "MACE-MPA-0 (a learned potential that was trained on PBE), at its own relaxed structure and not DFT's", "program": "UPET 0.3.1; MACE 0.3.16; ASE 3.30", "calculation": "a look by learned potentials", "values": {"volume": 27.18}, "vCPU_hours": 0.36, "longest_run": "The learned potentials MACE-MPA-0, PET-MAD, PET-OMat and PET-OMATPES, relaxation in each (40 atoms): 33 s on 4 vCPUs (AMD EPYC)", "time_is_shared_with": ["PET-MAD", "PET-OMATPES", "PET-OMat"]}, {"method": "PET-MAD (a learned potential that was trained on r²SCAN), at its own relaxed structure and not DFT's", "program": "UPET 0.3.1; MACE 0.3.16; ASE 3.30", "calculation": "a look by learned potentials", "values": {"volume": 26.39}, "vCPU_hours": 0.36, "longest_run": "The learned potentials MACE-MPA-0, PET-MAD, PET-OMat and PET-OMATPES, relaxation in each (40 atoms): 33 s on 4 vCPUs (AMD EPYC)", "time_is_shared_with": ["PET-OMATPES", "PET-OMat", "MACE-MPA-0"]}, {"method": "PET-OMat (a learned potential that was trained on PBE), at its own relaxed structure and not DFT's", "program": "UPET 0.3.1; MACE 0.3.16; ASE 3.30", "calculation": "a look by learned potentials", "values": {"volume": 27.19}, "vCPU_hours": 0.36, "longest_run": "The learned potentials MACE-MPA-0, PET-MAD, PET-OMat and PET-OMATPES, relaxation in each (40 atoms): 33 s on 4 vCPUs (AMD EPYC)", "time_is_shared_with": ["PET-MAD", "PET-OMATPES", "MACE-MPA-0"]}, {"method": "PET-OMATPES (a learned potential that was trained on r²SCAN), at its own relaxed structure and not DFT's", "program": "UPET 0.3.1; MACE 0.3.16; ASE 3.30", "calculation": "a look by learned potentials", "values": {"volume": 26.87}, "vCPU_hours": 0.36, "longest_run": "The learned potentials MACE-MPA-0, PET-MAD, PET-OMat and PET-OMATPES, relaxation in each (40 atoms): 33 s on 4 vCPUs (AMD EPYC)", "time_is_shared_with": ["PET-MAD", "PET-OMat", "MACE-MPA-0"]}], "the local density approximation": [{"method": "LDA", "program": "our DFT code", "values": {"volume": 24.84, "a": 8.645, "c": 6.141}, "vCPU_hours": 2.0, "longest_run": "Our DFT code, LDA single point (16 atoms, 96 k-points, spin-polarised, light settings): 2.9 min on 4 vCPUs (Intel Xeon)"}], "GGAs": [{"method": "AM05", "program": "VASP 6.6.1", "values": {"volume": 26.14, "a": 8.775, "c": 6.272}}, {"method": "BLYP", "program": "our DFT code", "values": {"volume": 28.27, "a": 8.951, "c": 6.52}, "vCPU_hours": 1.3, "longest_run": "Our DFT code, BLYP single point (16 atoms, 96 k-points, spin-polarised, light settings): 99 s on 4 vCPUs (AMD EPYC)"}, {"method": "PBE", "program": "VASP 6.6.1", "values": {"volume": 27.32, "a": 8.891, "c": 6.386}}, {"method": "PBE", "program": "our DFT code", "values": {"volume": 27.27, "a": 8.877, "c": 6.393}, "vCPU_hours": 1.6, "longest_run": "Our DFT code, PBE single point (16 atoms, 96 k-points, spin-polarised, light settings): 1.7 min on 4 vCPUs (AMD EPYC)"}, {"method": "PBEsol", "program": "our DFT code", "values": {"volume": 25.97, "a": 8.746, "c": 6.271}, "vCPU_hours": 1.4, "longest_run": "Our DFT code, PBEsol single point (16 atoms, 96 k-points, spin-polarised, light settings): 1.7 min on 4 vCPUs (AMD EPYC)"}, {"method": "PBEsol", "program": "VASP 6.6.1", "values": {"volume": 26.03, "a": 8.758, "c": 6.27}}, {"method": "revPBE", "program": "our DFT code", "values": {"volume": 27.99, "a": 8.948, "c": 6.458}, "vCPU_hours": 1.3, "longest_run": "Our DFT code, revPBE single point (16 atoms, 96 k-points, spin-polarised, light settings): 91 s on 4 vCPUs (AMD EPYC)"}, {"method": "RPBE", "program": "our DFT code", "values": {"volume": 28.25, "a": 8.975, "c": 6.481}, "vCPU_hours": 1.5, "longest_run": "Our DFT code, RPBE single point (16 atoms, 96 k-points, spin-polarised, light settings): 81 s on 4 vCPUs (AMD EPYC)"}], "GGAs with dispersion forces": [{"method": "BEEF-vdW", "program": "VASP 6.6.1", "values": {"volume": 27.63, "a": 8.93, "c": 6.4}}, {"method": "optB86b-vdW", "program": "VASP 6.6.1", "values": {"volume": 26.34, "a": 8.791, "c": 6.297}}, {"method": "optB88-vdW", "program": "VASP 6.6.1", "values": {"volume": 26.68, "a": 8.821, "c": 6.336}}, {"method": "PBE+D3", "program": "our DFT code", "values": {"volume": 26.23, "a": 8.79, "c": 6.272}, "vCPU_hours": 1.8, "longest_run": "Our DFT code, PBE+D3 single point (16 atoms, 96 k-points, spin-polarised, light settings): 88 s on 16 vCPUs (Intel Xeon)"}, {"method": "rev-vdW-DF2", "program": "VASP 6.6.1", "values": {"volume": 26.46, "a": 8.804, "c": 6.306}}, {"method": "revPBE+D3", "program": "our DFT code", "values": {"volume": 26.1, "a": 8.783, "c": 6.251}, "vCPU_hours": 1.8, "longest_run": "Our DFT code, revPBE+D3 single point (16 atoms, 96 k-points, spin-polarised, light settings): 1.8 min on 4 vCPUs (Intel Xeon)"}, {"method": "rVV10", "program": "VASP 6.6.1", "values": {"volume": 27.24, "a": 8.899, "c": 6.355}}, {"method": "vdW-DF-cx", "program": "VASP 6.6.1", "values": {"volume": 26.0, "a": 8.758, "c": 6.262}}, {"method": "vdW-DF2", "program": "VASP 6.6.1", "values": {"volume": 28.74, "a": 9.027, "c": 6.515}}, {"method": "vdW-DF3-opt2", "program": "VASP 6.6.1", "values": {"volume": 26.35, "a": 8.791, "c": 6.298}}], "meta-GGAs": [{"method": "LAK", "program": "VASP 6.6.1", "values": {"volume": 28.06, "a": 8.972, "c": 6.441}}, {"method": "MS2", "program": "VASP 6.6.1", "values": {"volume": 25.96, "a": 8.766, "c": 6.243}}, {"method": "r²SCAN", "program": "our DFT code", "values": {"volume": 26.83, "a": 8.821, "c": 6.372}, "vCPU_hours": 3.5, "longest_run": "Our DFT code, r²SCAN single point (16 atoms, 96 k-points, spin-polarised, light settings): 2.0 min on 16 vCPUs (Intel Xeon)"}, {"method": "r²SCAN", "program": "VASP 6.6.1", "values": {"volume": 27.05, "a": 8.846, "c": 6.387}}, {"method": "r²SCAN", "program": "ABINIT 10.8.3", "values": {"volume": 26.69, "a": 8.807, "c": 6.359}}, {"method": "r²SCAN+D3", "program": "our DFT code", "values": {"volume": 26.38, "a": 8.778, "c": 6.325}, "vCPU_hours": 3.1, "longest_run": "Our DFT code, r²SCAN+D3 single point (32 atoms, 48 k-points, spin-polarised, light settings): 2.1 min on 16 vCPUs (Intel Xeon)"}, {"method": "r²SCAN+D4", "program": "our DFT code", "values": {"volume": 26.64, "a": 8.802, "c": 6.352}, "vCPU_hours": 3.1, "longest_run": "Our DFT code, r²SCAN+D4 single point (32 atoms, 48 k-points, spin-polarised, light settings): 95 s on 16 vCPUs (AMD EPYC)"}, {"method": "r²SCAN+rVV10", "program": "our DFT code", "values": {"volume": 26.42, "a": 8.783, "c": 6.328}, "vCPU_hours": 3.1, "longest_run": "Our DFT code, r²SCAN+rVV10 single point (16 atoms, 96 k-points, spin-polarised, light settings): 81 s on 16 vCPUs (Intel Xeon)"}, {"method": "SCAN", "program": "VASP 6.6.1", "values": {"volume": 26.18, "a": 8.758, "c": 6.306}}], "hybrid functionals": [{"method": "B3LYP", "program": "our DFT code", "values": {"volume": 27.98, "a": 8.905, "c": 6.518}, "vCPU_hours": 7.5, "longest_run": "Our DFT code, B3LYP relaxation (16 atoms, 36 k-points, 5 steps): 7.6 min on 32 vCPUs (AMD EPYC)"}, {"method": "HSE06", "program": "our DFT code", "values": {"volume": 27.5, "a": 8.885, "c": 6.436}, "vCPU_hours": 6.4, "longest_run": "Our DFT code, HSE06 relaxation (16 atoms, 36 k-points, 4 steps): 5.2 min on 32 vCPUs (AMD EPYC)"}, {"method": "HSE06+D3", "program": "our DFT code", "values": {"volume": 26.01, "a": 8.739, "c": 6.292}, "vCPU_hours": 5.7, "longest_run": "Our DFT code, HSE06+D3 relaxation (16 atoms, 36 k-points, 4 steps): 4.8 min on 32 vCPUs (AMD EPYC)"}, {"method": "HSEsol", "program": "our DFT code", "values": {"volume": 26.55, "a": 8.784, "c": 6.357}, "vCPU_hours": 9.0, "longest_run": "Our DFT code, HSEsol relaxation (16 atoms, 36 k-points, 4 steps): 11 min on 32 vCPUs (Intel Xeon)"}, {"method": "PBE0", "program": "our DFT code", "values": {"volume": 27.39, "a": 8.862, "c": 6.443}, "vCPU_hours": 7.3, "longest_run": "Our DFT code, PBE0 relaxation (16 atoms, 36 k-points, 4 steps): 7.3 min on 32 vCPUs (AMD EPYC)"}, {"method": "r²SCAN0", "program": "our DFT code", "values": {"volume": 27.14, "a": 8.83, "c": 6.432}, "vCPU_hours": 5.8, "longest_run": "Our DFT code, r²SCAN0 relaxation (16 atoms, 36 k-points, 4 steps): 4.6 min on 32 vCPUs (AMD EPYC)"}, {"method": "r²SCANh", "program": "our DFT code", "values": {"volume": 26.95, "a": 8.82, "c": 6.4}, "vCPU_hours": 7.9, "longest_run": "Our DFT code, r²SCANh relaxation (16 atoms, 36 k-points, 4 steps): 8.4 min on 32 vCPUs (AMD EPYC)"}]}, "without_a_value": [{"methods": ["HSE06 in VASP"], "why": "It gave no result. The cell is over our size limit for HSE06 in VASP, which counts its volume, electrons and k-points."}, {"methods": ["revTPSS in VASP"], "why": "Our set-up doesn't run it."}, {"methods": ["r²SCAN-L in VASP"], "why": "Our set-up doesn't run it."}, {"methods": ["OFR2 in VASP"], "why": "Our set-up doesn't run it."}]}